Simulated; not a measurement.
{"formula": "BaZrF6", "space_group": "Cmme", "property": "point defect", "of": {"defect": "K on Ba's site"}, "method": {"name": "r²SCAN supercell at one k-point, searched from several starting structures in PBEsol, corrected for its size, and set against HSE06's band edges", "program": "VASP 6.6.1, with our DFT code for the band edges and the permittivity, and pydefect 0.10.1 for the correction", "known_error": "Twenty-four acceptors' levels were 0.26 eV from measured ones on average, and mostly too deep, and localised holes were up to 0.8 eV too deep; formation energies were 0.5 eV off for Schottky and Frenkel pairs, nearly all in halides, and a like calculation of neutral oxygen vacancies was 0.8 eV off."}, "notes": ["Charges from +3 to −1 were calculated, in a supercell of 96 atoms whose images lie 10.9 Å apart. There, at one mean-value k-point, away from Γ, VASP relaxed 16 defect structures with PBEsol, and then, with r²SCAN, the best at each charge that the defect held. A relaxation stops, often at its first step in the second functional, once it is predicted to gain under 4 meV more in the first or 8 meV in the second, and that gain is counted. One that runs out of steps may have up to 50 meV left. The size correction (after Kumagai and Oba) uses a static permittivity of 8.8 to 13.8 by axis.", "The remaining notes are on the crystal's structure and ground state.", "A real form can lie above another if it is made at high pressure or temperature. DFT can also misrank two forms, as r²SCAN puts rutile above anatase, and hcp Co above bcc.", "The gap of a halide in r²SCAN is typically 25 to 35% too narrow, by our tests."], "caution": "Some of these results are doubtful; see the notes after them.", "structure": {"cell": {"a": 7.626, "b": 11.514, "c": 5.464}, "sites": [["Ba", "4g", 0, 0.25, 0.4377], ["Zr", "4a", 0.25, 0, 0], ["F", "8m", 0, 0.0658, 0.1586], ["F", "16o", 0.1924, 0.1265, 0.7518]], "relaxed_in": "r²SCAN", "starting_structure": "a measured one from the Crystallography Open Database"}, "values": {"host_band_gap_eV": 8.72, "stable_charges": [0, -1], "further_charges_may_be_stable": true, "transition_levels": [{"charges": "0/-1", "above_valence_band_eV": 2.52, "below_conduction_band_eV": 6.19, "kind": "hole localised at the defect"}], "formation_energy_with_fermi_level_at_valence_band_top_eV": {"+1": 1.37, "0": 0.67, "-1": 3.19}, "formation_energy_with_fermi_level_in_mid_gap_eV": -1.17, "growth_for_these_energies": {"favours_the_defect": "most", "chemical_potentials_from_elements_at_0_K_eV": {"K": -5.59, "Ba": -10.91}, "in_equilibrium_with": ["F₂ gas at 1000 K and 1 bar", "solid KZrF₅ from the Materials Project"]}, "unpaired_electrons": {"0": 1, "-1": 0}, "capture_of_a_carrier": {"charge_before": 0, "captures": "electron", "zero_phonon_line_eV": 6.19, "relaxation_energy_eV": 3.08, "mean_phonon_energy_meV": 50, "huang_rhys_factor": 61.0, "classical_barrier_to_nonradiative_capture_eV": 0.79, "emission_peak_if_radiative_eV": 3.11, "emission_width_at_300_K_eV": 1.07}}, "ground_state": {"method": "r²SCAN", "program": "our DFT code", "energy_above_hull_meV_per_atom": 9, "magnetic_order": "none"}, "notes_on_the_results": {"notes": ["Aligned by the mean electrostatic potential, HSE06's valence-band top lies 1.04 eV below r²SCAN's, and its conduction-band bottom 0.49 eV above r²SCAN's, whose gap is 7.18 eV with the supercell's settings. Unless it is said below, a deep level stays put while those edges move, so its depth changes by that edge's shift.", "At the level (0/−1) the hole is localised on a pair of F that were 2.53 Å apart. Its energy is taken from the orbital that it empties, in the distorted cell with that orbital filled, since r²SCAN would spread it out, and moves with the valence-band top from r²SCAN to HSE06. It isn't known whether the defect can turn positive, since no starting structure put a second hole into the first one's distortion.", "At a charge of −1, it has 10 F at 2.64 to 2.99 Å, where Ba had 10 F at 2.61 to 2.93 Å. At a charge of 0 the defect has the localised hole. It is shared by two F, which close from 2.53 to 1.93 Å and hold 56% and 41% of its orbital.", "At a charge of +1 it or the atoms near it can rearrange, but the best such structure that was found misses being stable by 0.70 eV where it comes nearest: it has 9 F at 2.48 to 2.99 Å, where Ba had 10 F at 2.61 to 2.93 Å (of which 1 F is now 3.15 Å away), and lies 0.4 Å off the site, and one F atom has moved 1.3 Å off its site, and two F have formed a bond of 1.69 Å.", "At a charge of 0 the defect can capture an electron from the conduction-band bottom, which frees 6.19 eV. The atoms then move, by 6.4 amu^½ Å in mass-weighted distance, and give 3.08 eV to phonons, so the emission peaks at 3.11 eV. Of that relaxation, 0.55 eV is the correction for the cell's size, mostly for the ions' polarisation beyond it. The motion and its forces are only those within the cell. By the forces that set off that motion, the phonons' mean energy is 50 meV, and so the Huang–Rhys factor is 61. That makes the band 0.93 eV wide at half its height in the cold, and 1.07 eV at 300 K. The two states' parabolas cross 0.79 eV up, which is the classical barrier to capture without light. Any error in HSE06's gap passes into these energies. Stiff modes rule the phonons' mean energy, so the Huang–Rhys factor is a lower bound. The electron is taken from its band's edge, though by this method it first traps itself in this crystal, by 1.44 eV, which would lower the zero-phonon line by as much. In our tests in GaN, this method's emission peaks were 0.15 to 0.9 eV too low.", "By this method a hole also traps itself in the perfect crystal, by 2.06 eV, so no more than the rest of its depth binds it to the defect.", "F₂ is taken as no richer than at 1000 K and 1 bar, and all else is at 0 K. With the Fermi level less than 5.53 eV below the conduction-band bottom its energy is below zero, so it would form until it had pushed the Fermi level back.", "Only the nearest neighbours are listed, so longer bonds may be left out. HSE06 often makes so wide a gap too narrow, by a few tenths of an eV or, in the widest, by over 2 eV, so levels may lie further from one edge or both than is given, and one just inside the true gap may be missed. The edges' error also passes into the formation energies of charged states, and of those with a shallow or localised carrier.", "The remaining notes are on the crystal's structure and ground state.", "The crystal lies 9 meV per atom above another structure of this formula, a measured one (COD 2106543) in space group P2_1/c."]}, "run_times": {"this_property": ["Our DFT code, r²SCAN single point (16 atoms, 48 k-points): 11 s on 4 vCPUs (AMD EPYC).", "Our DFT code, HSE06 single point with band energies (16 atoms, 36 k-points, bands at 3 k-points): 67 s on 16 vCPUs (AMD EPYC).", "Our DFT code, r²SCAN single point with band energies (16 atoms, 90 k-points, bands at 4 k-points): 16 s on 4 vCPUs (AMD EPYC).", "Our DFT code, r²SCAN DFPT Γ-point phonons, permittivity and Born charges with their ground state (16 atoms, 48 k-points, further k-points of its own for the field's response): 29 s on 16 vCPUs (AMD EPYC).", "pydefect, finite-size charge corrections, 24 runs: 2 to 3 s each on 4 vCPUs (AMD EPYC), summing to 51 s.", "Its runs, timed or not, include those on the perfect crystal, and any on an element, but not those behind its hull of competing phases."]}}